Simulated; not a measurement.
{"formula": "NbFePt14", "space_group": "P4/mmm", "property": "electric field gradients and quadrupole couplings", "method": {"name": "r²SCAN", "program": "our DFT code", "known_error": "In our tests on 74 crystals, none a known magnet or with a U, 83 quadrupole couplings lay typically 10% from the measured ones, but small ones can be far off, and in four salts with nearly degenerate d orbitals Fe's Mössbauer splittings were mostly 1.6 to 3 times too large."}, "notes": ["The gradients are for atoms at rest. Vzz is the tensor's principal value of largest size. A coupling is the size of eQVzz/h, for the isotope's tabulated quadrupole moment Q (Stone, IAEA, INDC(NDS)-0833, 2021). A site's number counts its element's sites in the structure's order. The gradients are calculated with harder PAW data than usual, which can change the gradients at elements other than Pt by about a tenth.", "Spin–orbit coupling is left out, which can move the gradients at and beside Pt. In our tests it moved some heavy elements' by next to nothing, and Bi's in Bi₂Se₃ by over half.", "The gradients are those of the magnetic state, whose order, uneven filling of the orbitals or slight distortion can give a site a gradient or an asymmetry that the structure's symmetry forbids. Where it makes a site's atoms differ, the largest is given. An NQR line leaves out the hyperfine field of that order, which would split it.", "The remaining notes are on the crystal's structure and ground state.", "r²SCAN puts the magnetic metals Cr, Fe and Co too low in energy beside many of their compounds, so one that has been made can seem unstable, most of all where that element is among its competing phases.", "r²SCAN can give a metal moments that are too large, or that the real one lacks, and can choose the wrong order."], "caution": "Some of these results are doubtful; see the notes after them.", "structure": {"cell": {"a": 5.549, "c": 7.915}, "sites": [["Nb", "1a", 0, 0, 0], ["Fe", "1c", 0.5, 0.5, 0], ["Pt", "1b", 0, 0, 0.5], ["Pt", "1d", 0.5, 0.5, 0.5], ["Pt", "2e", 0, 0.5, 0.5], ["Pt", "2f", 0, 0.5, 0], ["Pt", "8r", 0.2509, 0.2509, 0.2423]], "relaxed_in": "r²SCAN", "starting_structure": "a calculated one from the Alexandria database"}, "values": {"sites": {"Nb": {"Vzz_1e21_V_per_m2": -1.94, "asymmetry": 0.0, "isotope": "93Nb", "quadrupole_coupling_size_MHz": 15.0, "highest_NQR_line_MHz": 2.5}, "Fe": {"Vzz_1e21_V_per_m2": -2.65, "asymmetry": 0.0}}}, "ground_state": {"method": "r²SCAN", "program": "our DFT code", "energy_above_hull_meV_per_atom": 40, "magnetic_order": "antiferromagnetic"}, "notes_on_the_results": {"notes": ["At Pt1, a coarser mesh of k-points changes the gradient by 6%.", "At Pt3, a coarser mesh of k-points changes the gradient by 8%.", "At Pt5, a coarser mesh of k-points changes the gradient by 8%.", "By Löwdin's projections, Pt2's d orbitals hold 9.04 electrons, and dxy + dx²−y² − (dxz + dyz)/2 − dz² is −0.13, with z along the axis of Vzz; Pt3's d orbitals hold 8.95 electrons, and dxy + dx²−y² − (dxz + dyz)/2 − dz² is −0.01, with z along the axis of Vzz; Pt4's d orbitals hold 8.94 electrons, and dxy + dx²−y² − (dxz + dyz)/2 − dz² is +0.06, with z along the axis of Vzz. These counts move charge from anions to cations, so they compare only between sites with like neighbours, and to about 0.03 electron. A positive imbalance makes Vzz more positive, but uneven p orbitals, which aren't counted, often outweigh it.", "The gradient at Pt1, Pt2, Pt3, Pt4 and Pt5 is what is left of large parts that cancel. In our repeats of gradients over 0.3 × 10²¹ V/m² that passed our other checks, our DFT code's and VASP's sizes differed by over a quarter at 3 of 36 sites of Pd and 12 of 55 of Pt.", "At Nb and Fe, a coarser mesh of k-points may change the gradient by up to a quarter, or by 0.04 × 10²¹ V/m² where it is small.", "Where the asymmetry is near 1, Vzz's sign and axis say little."]}, "run_times": {"this_property": ["Our DFT code, r²SCAN single point with electric field gradients, 2 runs (32 atoms, spin-polarised, 800 eV cutoff): 4.5 min (147 k-points) and 5.6 min (200 k-points) on 16 vCPUs (Intel Xeon).", "Our DFT code, r²SCAN single point (32 atoms, 432 k-points, spin-polarised): 2.6 min on 16 vCPUs (Intel Xeon).", "Together these used 3.4 vCPU-hours."]}}